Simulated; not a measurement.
{"fragment": "cyclo[CH2CH2CH2CH2CH2CH2CH2CH]", "formula": "C8H15", "face": "Ir(111)", "about": "Part of a network of reactions for the thermal atomic layer deposition of Ir on itself. The slab was cut from the crystal at rev-vdW-DF2's lattice (a = 3.859 Å), and is 11.1 Å thick, with its lowest 67% of atoms held. In rev-vdW-DF2's tests of this slab with Cl, CO and an adatom, a finer k-mesh than the energies' moved an energy of adsorption by up to 0.02 eV (1.0%), a wider cell (where the site was the same) by 0.05 eV (2.3%), and more held layers by 0.06 eV (2.9%), where the percentages are of those energies' mean size.", "method": "Plane-wave PAW DFT. rev-vdW-DF2 made the structures and vibrations, from starts that learned potentials proposed, and r²SCAN+rVV10, optB88-vdW and RPBE are single points on those structures. optB88-vdW is close kin to rev-vdW-DF2, so their agreement shows little, and RPBE has no dispersion, so it binds large fragments too weakly. A star marks what is adsorbed. Each fragment is alone in its cell on a clean face, where a film that grows is crowded and rough. Energies are electronic, with no zero-point energy unless they say so. The slab is Ir96, with its lowest 64 atoms held, in a cell of 1.03 nm² by 30 Å, with a dipole correction. Its k-mesh is 2×2 shifted for structures and 3×3 shifted for energies, which are extrapolated from a Gaussian smearing of 0.2 eV. Each energy had a search for lower electronic states. rev-vdW-DF2's also tested for a magnet, and the other methods have spin only where it found one. Free molecules and solids were relaxed in rev-vdW-DF2 too, in cells and meshes of their own, and each method has one cutoff for them and the slab. Atoms count as bonded within 1.22 times the sum of their covalent radii plus 0.1 Å, and hollows of different stacking aren't told apart. Wavenumbers are with the slab held still, so by the reduced mass the stretch of a bond to one of its atoms is too low, by up to about half where that atom is much the lighter.", "search": "The learned potential PET-MAD relaxed 64 starts, which were made by docking it at random sites. It then tried 32 changes to the lowest. Another learned potential relaxed 96 more starts. DFT relaxed 4 of the proposed structures.", "known_errors": ["Against 9 binding energies of H, O and small molecules on Ru, Rh and Ir, derived from measurements, the mean absolute error was 0.33 eV (29% of the mean size) in rev-vdW-DF2, 0.49 (43%) in r²SCAN+rVV10, 0.33 (29%) in optB88-vdW and 0.29 (25%) in RPBE. In rev-vdW-DF2, all of them were too strong. RPBE's error is mostly that of NH₃ and two alkanes, which it binds too weakly or not at all. In rev-vdW-DF2, 7 differences between them of over 0.2 eV (0.61 on average) were 25% off, and 100% had the right sign. So rev-vdW-DF2 missed our pass mark (0.2 eV and 25%, with differences under 50% off and 85% right in sign). Trends between faces are barely tested. No measured case had a halogen, a precursor or a large ligand, or was on Mo or a compound.", "A random 75 early fragments were searched again, about three times as hard and from another seed. In rev-vdW-DF2 that found a state over 0.1 eV lower (3% of a mean formation energy) in 6 of them, by at most 0.8 eV. The larger ones among them had had about 50 to 65 starts on PET-MAD, where later ones have 112."], "first_starts_that_became_something_else_on_PET-MAD": {"cyclo[CH2CH2CH2CH2CH2CH2CHCH]* + H*": 1}, "formation_energy_eV": {"reaction": "8 CH4(g) → cyclo[CH2CH2CH2CH2CH2CH2CH2CH]* + 8.5 H2(g)", "rev-vdW-DF2": 5.1, "r²SCAN+rVV10": 5.6, "optB88-vdW": 5.04, "RPBE": 7.83, "range": "2.79 eV, 47% of their mean size (0.56 eV without RPBE)", "signs": "agree"}, "in_rev-vdW-DF2": {"bonded": "C to 1 Ir", "bonds_to_the_slab_Å": {"C1–Ir(s)": [2.15]}, "own_bonds_Å": {"C1–C3": 1.53, "C3–C6": 1.52, "C6–C9": 1.53, "C9–C12": 1.54, "C12–C15": 1.53, "C15–C18": 1.53, "C1–C21": 1.53, "C18–C21": 1.55}, "bader_charge_e": 0.01, "bader_charges_e": {"C1": -0.09, "C3": 0.04, "C6": 0.03, "C9": 0.04, "C12": 0.04, "C15": 0.06, "C18": 0.04, "C21": 0.02}, "work_function_eV": {"clean": 5.75, "with_it": 4.75}, "d_band_centre_of_the_bonded_atoms_when_clean_eV": -2.13, "largest_move_of_a_slab_atom_Å": 0.16, "wavenumbers_cm-1": "43 50 66 100 149 160 226 231 263 279 326 352 415 479 519 549 689 740 774 785 832 857 874 930 941 966 997 1018 1052 1073 1081 1101 1114 1136 1177 1204 1222 1235 1243 1262 1276 1302 1314 1320 1328 1337 1340 1344 1365 1391 1430 1431 1442 1452 2451 2686 2858 2871 2887 2894 2908 2921 2925 2934 2935 2953 2959 2963 2969", "poses_and_their_eV_above_it_on_the_structures_mesh": [["C to 1 Ir", 0.0], ["C to 1 Ir", 0.02], ["C to 1 Ir", 0.05]], "structure_Å": "C1 0.00 0.00 2.30; H2 -0.96 -0.53 2.47; C3 1.07 -0.80 3.04; H4 0.73 -0.94 4.08; H5 1.09 -1.83 2.61; C6 2.50 -0.29 3.09; H7 3.14 -1.09 3.51; H8 2.90 -0.19 2.03; C9 2.81 1.04 3.80; H10 3.90 1.07 3.95; H11 2.59 1.89 3.13; C12 2.09 1.25 5.15; H13 2.80 1.75 5.84; H14 1.87 0.27 5.61; C15 0.82 2.11 5.10; H16 1.09 3.10 4.67; H17 0.51 2.31 6.14; C18 -0.39 1.57 4.34; H19 -0.71 0.60 4.76; H20 -1.23 2.26 4.51; C21 -0.18 1.43 2.81; H22 0.66 2.07 2.49; H23 -1.08 1.86 2.29; Ir(s) 0.12 -0.09 0.16"}, "run_times": ["a search for a fragment's poses with the learned potential PET-MAD (119 atoms): 313 s on 16 vCPUs (AMD EPYC).", "relaxations with a learned potential, and not DFT (119 atoms): 18 s on one shared H100.", "rev-vdW-DF2 relaxation of a slab, 5 runs (96 to 119 atoms): 58 to 333 s each on 16 vCPUs (AMD EPYC).", "rev-vdW-DF2 single point on a slab, with a search for lower electronic states, 3 runs (96 to 119 atoms): 37 to 505 s each on 16 vCPUs (AMD EPYC).", "r²SCAN+rVV10 single point on a slab, with a search for lower electronic states, 2 runs (96 to 119 atoms): 251 to 276 s each on 16 vCPUs (AMD EPYC).", "optB88-vdW single point on a slab, with a search for lower electronic states, 2 runs (96 to 119 atoms): 70 to 80 s each on 16 vCPUs (AMD EPYC).", "RPBE single point on a slab, with a search for lower electronic states, 2 runs (96 to 119 atoms): 52 to 81 s each on 16 vCPUs (AMD EPYC).", "rev-vdW-DF2 force constants of an adsorbate by finite differences in the DFT code, 4 runs (119 atoms): 726 to 848 s each on 16 vCPUs (AMD EPYC)."]}